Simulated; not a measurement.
{"formula": "KSmP4O12", "space_group": "C2/c", "property": "surface energy and band edges", "of": {"face": "(1 1 -2)", "termination": "O, with half a plane of O at 0.24 Å, half a plane of O at 1.24 Å, PO at 1.37 Å and PO at 1.59 Å beneath it as cut"}, "method": {"name": "r²SCAN on a slab", "program": "our DFT code"}, "notes": ["The cut isn't flat, but goes round some atoms.", "The cut breaks 7.7 K–O (2.93 to 3.36 Å) and 5.8 Sm–O (2.39 to 2.43 Å) bonds per nm², for the two new faces together.", "The slab is bare and stoichiometric. A learned potential (PET-OMat) chose its cut and starting positions, from which r²SCAN relaxed it, with its middle held.", "The remaining notes are on the crystal's structure and ground state.", "Sm is calculated as trivalent, with its 4f electrons held in the core, so their moment and levels are left out. Its PAW file is pslibrary's, regenerated with an added f projector that was set by agreement with VASP.", "Sm's empty 4f level may really lie below the conduction band, and narrow the gap.", "The gap in r²SCAN is usually too narrow, unless a real 4f level lies inside it."], "caution": "Some of these results are doubtful; see the notes after them.", "structure": {"cell": {"a": 7.866, "b": 12.402, "c": 10.566, "beta": 110.7}, "sites": [["K", "4e", 0, 0.1838, 0.25], ["Sm", "4e", 0, 0.8804, 0.25], ["P", "8f", 0.0422, 0.3287, 0.9996], ["P", "8f", 0.2172, 0.4772, 0.4402], ["O", "8f", 0.0595, 0.2437, 0.5974], ["O", "8f", 0.0691, 0.4278, 0.9132], ["O", "8f", 0.0932, 0.3728, 0.4281], ["O", "8f", 0.151, 0.0135, 0.4184], ["O", "8f", 0.2112, 0.2988, 0.1133], ["O", "8f", 0.2192, 0.0259, 0.6757]], "relaxed_in": "r²SCAN", "starting_structure": "a measured one from the Crystallography Open Database", "slab": {"atoms": 108, "thickness_A": 13.9, "surface_cell": {"a": 7.34, "b": 14.18, "gamma": 93.7}}}, "values": {"surface_energy_J_per_m2": null, "ionisation_energy_eV": null, "electron_affinity_eV": null}, "ground_state": {"method": "r²SCAN", "program": "our DFT code", "energy_above_hull_meV_per_atom": 0, "magnetic_order_without_4f_moments": "none"}, "notes_on_the_results": {"notes": ["More than 3.5 Å below the face, neighbouring atoms move 0.5 Å against each other as the slab relaxes, so it may no longer be a piece of this crystal. So its figures are unreliable, and none is given as a value."], "on_the_method": {"known_error": "None applies, since it gives no value."}}, "run_times": {"this_property": ["The learned potential PET-OMat, first guess at the structure, which DFT may not use (36 atoms): 15 s on 4 vCPUs (AMD EPYC).", "The learned potential PET-OMat, screening and relaxations of candidate slabs, 4 runs: from 3.6 min (at most 128 atoms, 1 face) to 23 min (at most 128 atoms, 12 faces) on 16 vCPUs (AMD EPYC), summing to 43 min.", "Our DFT code, r²SCAN relaxation in a fixed cell, 5 runs (6 k-points, cell with vacuum): from 33 s (72 atoms, 9 steps) to 91 s (108 atoms, 10 steps) on 16 vCPUs (AMD EPYC), summing to 5.2 min.", "Our DFT code, r²SCAN single point, 8 runs: from 9 s (72 atoms, 4 k-points, cell with vacuum) to 36 s (108 atoms, 6 k-points, cell with vacuum) on 16 vCPUs, summing to 2.6 min.", "Our DFT code, r²SCAN single point, 2 runs (36 atoms, 24 k-points): 14 to 17 s each on 4 vCPUs (AMD EPYC).", "Our DFT code, r²SCAN single point with band energies, 2 runs (108 atoms, 6 k-points, bands at 17 k-points, cell with vacuum): 58 to 68 s each on 16 vCPUs (AMD EPYC).", "Our DFT code, r²SCAN single point with band energies, 2 runs (36 atoms, bands at 1 k-point): 8 s (12 k-points) and 25 s (18 k-points) on 4 vCPUs.", "Our DFT code, HSE06 single point with band energies (36 atoms, 12 k-points, bands at 1 k-point): 3.5 min on 16 vCPUs (AMD EPYC).", "Our DFT code, HSE06 single point, 2 runs (72 atoms, 4 k-points, cell with vacuum): 34 to 94 min each on 16 vCPUs.", "Together these used 49 vCPU-hours.", "These runs were for 3 cuts of its faces together."]}}